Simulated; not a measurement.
{"formula": "Sc4In3", "space_group": "R-3", "property": "electric field gradients and quadrupole couplings", "method": {"name": "r²SCAN", "program": "dft", "known_error": "In our tests on 74 crystals, none a known magnet or with a U, 83 quadrupole couplings lay typically 10% from the measured ones, but small ones can be far off, and in four salts with nearly degenerate d orbitals Fe's Mössbauer splittings were mostly 1.6 to 3 times too large."}, "notes": ["The gradients are for atoms at rest. Vzz is the tensor's principal value of largest size. A coupling is the size of eQVzz/h, for the isotope's tabulated quadrupole moment Q (Stone, IAEA, INDC(NDS)-0833, 2021). A site's number counts its element's sites in the structure's order.", "Spin–orbit coupling is left out, which can move the gradients at and beside In. In our tests it moved some heavy elements' by next to nothing, and Bi's in Bi₂Se₃ by over half.", "The gradients are those of the magnetic state, whose order, uneven filling of the orbitals or slight distortion can give a site a gradient or an asymmetry that the structure's symmetry forbids. Where it makes a site's atoms differ, the largest is given. An NQR line leaves out the hyperfine field of that order, which would split it.", "The remaining notes are on the crystal's structure and ground state.", "r²SCAN can give a metal moments that are too large, or that the real one lacks, and can choose the wrong order."], "caution": "Some of these results are doubtful; see the notes after them.", "values": {"sites": {"Sc1": {"Vzz_1e21_V_per_m2": 0.42, "asymmetry": 0.0, "isotope": "45Sc", "quadrupole_coupling_size_MHz": 2.21, "highest_NQR_line_MHz": 0.473}, "Sc2": {"Vzz_1e21_V_per_m2": -0.94, "asymmetry": 0.0, "isotope": "45Sc", "quadrupole_coupling_size_MHz": 5.02, "highest_NQR_line_MHz": 1.07}, "Sc3": {"Vzz_1e21_V_per_m2": -0.92, "asymmetry": 0.43, "isotope": "45Sc", "quadrupole_coupling_size_MHz": 4.91, "highest_NQR_line_MHz": 1.03}, "In": {"Vzz_1e21_V_per_m2": -4.91, "asymmetry": 0.97, "isotope": "115In", "quadrupole_coupling_size_MHz": 91.7, "highest_NQR_line_MHz": 14.1}}}, "structure": {"cell": {"a": 13.334, "c": 6.195}, "sites": [["Sc", "3a", 0, 0, 0], ["Sc", "3b", 0, 0, 0.5], ["Sc", "18f", 0.0516, 0.2479, 0.1796], ["In", "18f", 0.0485, 0.2275, 0.6951]], "relaxed_in": "r²SCAN", "starting_structure": "a guess, made by putting other elements into a known structure and scaling its cell"}, "ground_state": {"method": "r²SCAN", "program": "dft", "energy_above_hull_meV_per_atom": 34, "magnetic_order": "antiferromagnetic"}, "notes_on_the_results": {"notes": ["By Löwdin's projections, In's p orbital along the axis of Vzz holds 0.97 electrons, and the two across it 0.86 each on average. These counts move charge from anions to cations, so they compare only between sites with like neighbours, and to about 0.03 electron. In our tests an imbalance of under 0.2 electron followed the gradient poorly.", "At Sc1, Sc2 and Sc3, a coarser mesh of k-points may change the gradient by up to a quarter, or by 0.04 × 10²¹ V/m² where it is small.", "Where the asymmetry is near 1, Vzz's sign and axis say little."]}, "run_times": {"this_property": ["r²SCAN single point with electric field gradients, 2 runs (28 atoms, spin-polarised): 47 s (100 k-points) and 81 s (160 k-points) on 16 vCPUs (AMD EPYC).", "r²SCAN single point (28 atoms, 160 k-points, spin-polarised): 1.7 min on 16 vCPUs (AMD EPYC).", "Together these used 61 vCPU-minutes."]}}